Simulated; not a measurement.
{"title": "Cl* + H* → HCl(g), at the two atoms of one dimer (Ge–Cl and Ge–H) on otherwise H-covered Si(001)-2×1, with its top two layers of Ge", "sort": "recombinative desorption", "process": "epitaxy on Si from the vapour, or its doping, pretreatment or contamination", "equation": "Cl* + H* → HCl(g)", "surface": "H-covered Si(001)-2×1, with its top two layers of Ge: rows of dimers, eight to a cell. Each dangling bond bears H, except at the reacting site. The site is the two atoms of one dimer (Ge and Ge), of which the first bears Cl and the second H. In the equation, * marks a group on the surface.", "series": [{"series": "recombinative desorption, as the top layers change (reaction: Cl* + H* → HCl(g); crystal: Si; face: (001)-2×1; cover of the other sites: H; site: the two atoms of one dimer)", "what_changes": "the top layers", "here": "with its top two layers of Ge, at the two atoms of one dimer (Ge–Cl and Ge–H)"}, {"series": "recombinative desorption, as the reaction changes (crystal: Si; face: (001)-2×1; cover of the other sites: H; site: the two atoms of one dimer; top layers: with its top two layers of Ge)", "what_changes": "the reaction", "here": "Cl* + H* → HCl(g), at the two atoms of one dimer (Ge–Cl and Ge–H)"}, {"series": "recombinative desorption, as the cover of the other sites changes (reaction: Cl* + H* → HCl(g); crystal: Si; face: (001)-2×1; top layers: with its top two layers of Ge; at the two atoms of one dimer (Ge–Cl and Ge–H))", "what_changes": "the cover of the other sites", "here": "H"}, {"series": "recombinative desorption, as the site changes (reaction: Cl* + H* → HCl(g); crystal: Si; face: (001)-2×1; cover of the other sites: H; top layers: with its top two layers of Ge)", "what_changes": "the site", "here": "at the two atoms of one dimer (Ge–Cl and Ge–H)"}], "method": {"slab": "The slab has 7 atomic layers, and was built at the bulk's r²SCAN+rVV10 lattice constants. Its lowest two layers are held, as is the underside's ending of H. The top's reconstruction and cover were chosen, and weren't tested against others. For this record DFT relaxed all but the 64 held atoms of the slab's 160 (Ge₃₂Si₈₀H₄₇Cl), in a periodic cell of 15.37 by 15.37 Å at 90° (2.36 nm²) that is 25 Å high.", "dft": "Plane-wave PAW DFT in our DFT code, with a cutoff of 510 eV (around which the plane waves fade out), the single k-point (0.25, 0.25), Gaussian smearing of 0.02 eV and a dipole correction. Each gas is one molecule in a box, at the same cutoff. Structures were converged on r²SCAN+rVV10's own forces, to 0.03 eV/Å unless a doubt says otherwise, by our optimiser, in which a learned potential only chooses the next point. Each energy is then a single point with a search for lower electronic states, magnetic ones included. The values in HSE06-D3(BJ), rev-vdW-DF2 and RPBE are such single points on r²SCAN+rVV10's structures, and not those methods' own minima or saddles. RPBE has no dispersion term, so can put a state that dispersion binds, as it does a large adsorbed molecule, far too high.", "search": "Paths were searched with the potential PET-MAD (PET-MAD-S 1.6, learned from r²SCAN without spin), with D3(BJ) added. From 3 choices of reacting atoms it relaxed 189 poses with the bonds half made, tried to climb from 3 of them to saddles, and drove the bonds from 20 other starts, and found 23 paths, repeats included. One of the lowest paths was then tried in DFT. Each saddle has a negative curvature in DFT, and was followed down on both sides. A lower path, or another reaction altogether, may exist.", "clusters": "A value “on a cluster” is the slab's in HSE06-D3(BJ), plus the named method's less HSE06-D3(BJ)'s on H13ClGe6Si3, which is cut from each structure around the reacting atoms, with H on its 12 cut bonds. A gas is its own cluster. Those runs are our DFT code's, all-electron and scalar-relativistic, with the functionals in x2c-TZVPPall with added diffuse functions, and with no counterpoise correction. Whatever the cluster leaves out, such as most of a molecule's binding by dispersion, stays the hybrid's. As a test of the cut, the change from r²SCAN+rVV10 to HSE06-D3(BJ) in the barrier differs by 0.01 eV between cluster and slab, or 0% of that value.", "zero_point_terms": "They are harmonic, from the vibrations of 8 atoms at and around the reacting bonds, with all the others held. Each is for r²SCAN+rVV10's own states, and needn't suit a method whose value is between others.", "warnings": "The optimiser's points go through the program's interface for dynamics, which can warn of a trajectory's energy whenever the search jumps to an unrelated structure. A real change of electronic state at a given structure shows against its single point, and is then listed as a doubt."}, "known_errors": ["This sort of step missed our check against measurements. Against 6 measured barriers to the desorption of H₂ from Si, Ge and diamond, and of HCl and HBr from Ge, with zero-point terms added and the lowest of our mechanisms for each, r²SCAN+rVV10 was off by 0.33 eV on average (15% of their mean size), and too high in 4. On the same structures the error was 0.34 eV (15%) in HSE06-D3(BJ), 0.43 eV (19%) in rev-vdW-DF2, 0.49 eV (21%) in RPBE. Of 8 differences over 0.3 eV between those cases, r²SCAN+rVV10 had the right sign in 8, and was off by 0.63 eV (39%) on average. Most of the references rest on desorption peaks with an assumed prefactor, and are uncertain by about 15%. The largest misses, on diamond, are each for one mechanism. ", "In 94 random steps of this kind, a second search with two to four times the tries found a path more than 0.1 eV lower, or one with no barrier, in 6, where barriers averaged 1.0 eV. Six slower ones hadn't ended, and neither search can find a mechanism that wasn't among its routes.", "On our structures, mostly of non-metals, VASP's single points repeated 133 of r²SCAN+rVV10's barriers to 0.008 eV on average (1% of their mean size), and 159 reaction energies to 0.012 eV (1%). A finer k-mesh moved such values by under 0.01 eV on average (under 1%), and by 0.17 eV at most.", "Energies are electronic ones, extrapolated to no smearing, with no zero-point, thermal or entropy terms and no spin–orbit coupling. They hold for this slab and coverage, and the slab's size wasn't varied for this case."], "reacting_bonds": {"site_and_mechanism": "the two groups join and leave", "bonds_to_form": ["Cl160–H159"], "bonds_to_break": ["Ge12–H159"], "pairs_that_the_search_drew_together": ["Ge12–Cl160"], "bonds_free_to_break_or_stay": ["Ge11–Cl160"]}, "outcome": "One saddle was found on the path. The path's largest rise is from the surface before the step to the products apart.", "values": [{"quantity": "barrier", "definition": "The energy of the saddle less that of the surface before the step.", "eV": {"r²SCAN+rVV10": 1.83, "HSE06-D3(BJ)": 1.82, "rev-vdW-DF2": 1.53, "RPBE": 1.55, "ωB97M-V on a cluster": 2.01}, "agreement": "The slab's 3 methods with dispersion span 0.30 eV, or 16% of r²SCAN+rVV10's value.", "zero_point_term_to_add_eV": {"r²SCAN+rVV10": -0.07}}, {"quantity": "reverse barrier", "definition": "The energy of the saddle less that of the path's end.", "eV": {"r²SCAN+rVV10": 0.02, "HSE06-D3(BJ)": 0.06, "rev-vdW-DF2": 0.06, "RPBE": 0.1, "ωB97M-V on a cluster": 0.17}, "agreement": "The slab's 3 methods with dispersion span 0.04 eV.", "zero_point_term_to_add_eV": {"r²SCAN+rVV10": -0.04}}, {"quantity": "largest rise", "definition": "Each method's own largest rise from one state to a later one, between the reactants and the products, among the states that it calculated. In r²SCAN+rVV10 it's from the surface before the step to the products apart.", "eV": {"r²SCAN+rVV10": 2.13, "HSE06-D3(BJ)": 2.1, "rev-vdW-DF2": 1.73, "RPBE": 1.55, "ωB97M-V on a cluster": 2.16}, "agreement": "The slab's 3 methods with dispersion span 0.40 eV, or 19% of r²SCAN+rVV10's value.", "zero_point_term_to_add_eV": {"r²SCAN+rVV10": -0.06}}, {"quantity": "reaction energy", "definition": "The energy of the products apart less that of the surface before the step. It's negative where the step releases energy. The surface after is the lowest of 3 relaxed forms.", "eV": {"r²SCAN+rVV10": 2.13, "HSE06-D3(BJ)": 2.1, "rev-vdW-DF2": 1.73, "RPBE": 1.42, "ωB97M-V on a cluster": 2.16}, "agreement": "The slab's 3 methods with dispersion agree on the sign, and span 0.40 eV, or 19% of r²SCAN+rVV10's value. RPBE, without dispersion, has the same sign as r²SCAN+rVV10.", "zero_point_term_to_add_eV": {"r²SCAN+rVV10": -0.06}}, {"quantity": "reaction energy before anything leaves", "definition": "The energy of the path's end less that of the surface before the step.", "eV": {"r²SCAN+rVV10": 1.81, "HSE06-D3(BJ)": 1.76, "rev-vdW-DF2": 1.47, "RPBE": 1.45, "ωB97M-V on a cluster": 1.84}, "agreement": "The slab's 3 methods with dispersion agree on the sign, and span 0.34 eV, or 19% of r²SCAN+rVV10's value. RPBE, without dispersion, has the same sign as r²SCAN+rVV10.", "zero_point_term_to_add_eV": {"r²SCAN+rVV10": -0.03}}, {"quantity": "desorption energy of what leaves", "definition": "The energy of the products apart less that of the path's end. It includes the surface's relaxation afterwards, and no barrier to it was searched for.", "eV": {"r²SCAN+rVV10": 0.32, "HSE06-D3(BJ)": 0.34, "rev-vdW-DF2": 0.26, "RPBE": -0.03, "ωB97M-V on a cluster": 0.32}, "agreement": "The slab's 3 methods with dispersion agree on the sign, and span 0.08 eV, or 25% of r²SCAN+rVV10's value.", "zero_point_term_to_add_eV": {"r²SCAN+rVV10": -0.03}}], "rate_constants": {"about": "log₁₀ of rates in s⁻¹ over one saddle at one site, by harmonic transition-state theory. Each takes its method's energies, and r²SCAN+rVV10's quantum vibrations of the atoms that the zero-point terms cover, with those under 50 cm⁻¹ raised to that. The spread is that of the methods with dispersion. It isn't the whole error, since tunnelling, other paths, anharmonic motion and the other atoms' entropy are left out. None is given where a barrier is too low for the theory, or from a molecule that the method binds by under 3kT. They haven't been checked against measurements, and aren't rates of growth or etching.", "tables": [{"of": "From the surface before the step over the saddle. The products lie above this saddle, so the whole step can be far slower.", "rates": [{"celsius": 400, "log10_per_second": {"r²SCAN+rVV10": -0.1, "HSE06-D3(BJ)": -0.1, "rev-vdW-DF2": 2.1, "RPBE": 1.9, "ωB97M-V on a cluster": -1.5}, "spread_in_decades": 3.6}, {"celsius": 600, "log10_per_second": {"r²SCAN+rVV10": 2.9, "HSE06-D3(BJ)": 3.0, "rev-vdW-DF2": 4.6, "RPBE": 4.5, "ωB97M-V on a cluster": 1.9}, "spread_in_decades": 2.7}, {"celsius": 800, "log10_per_second": {"r²SCAN+rVV10": 4.9, "HSE06-D3(BJ)": 4.9, "rev-vdW-DF2": 6.2, "RPBE": 6.2, "ωB97M-V on a cluster": 4.0}, "spread_in_decades": 2.2}, {"celsius": 1000, "log10_per_second": {"r²SCAN+rVV10": 6.2, "HSE06-D3(BJ)": 6.2, "rev-vdW-DF2": 7.4, "RPBE": 7.3, "ωB97M-V on a cluster": 5.5}, "spread_in_decades": 1.9}]}, {"of": "Backwards from the path's end over the saddle. The molecule can desorb instead, so this doesn't rank gases by how readily they react.", "rates": [{"celsius": 400, "log10_per_second": {"r²SCAN+rVV10": null, "HSE06-D3(BJ)": null, "rev-vdW-DF2": null, "RPBE": null, "ωB97M-V on a cluster": 10.9}}, {"celsius": 600, "log10_per_second": {"r²SCAN+rVV10": null, "HSE06-D3(BJ)": null, "rev-vdW-DF2": null, "RPBE": null, "ωB97M-V on a cluster": 11.1}}, {"celsius": 800, "log10_per_second": {"r²SCAN+rVV10": null, "HSE06-D3(BJ)": null, "rev-vdW-DF2": null, "RPBE": null, "ωB97M-V on a cluster": 11.2}}]}]}, "states": {"about": "All of these are r²SCAN+rVV10's, unless a key names another method. An atom's number is its place in the cell, and a bonded neighbour is any atom within about 1.3 times the sum of the covalent radii, which at a saddle can be a mere contact. Energies count from the surface before the step, with any arriving gas far away. An imaginary wavenumber is from DFT's curvature along a direction that the optimiser's model gave, so its size is a lower limit. Stiff vibrations are the harmonic ones above 1300 cm⁻¹, of the atoms around the reacting bonds alone. Bader's charges are left out where their basins were doubtful, and on a slab with covalent bonds between like atoms, where their signs can mislead. Löwdin's are on another scale, and are too positive by the electrons that their orbitals miss, as their mean shows. A slab's gap and edges are those of the whole thin slab at its k-points, surface states and underside included, so they aren't the material's own. Those points omit Γ, so they can overstate even the slab's gap, and serve only to compare states. Where a molecule has no bound empty level, its LUMO is a state of its box. The dipole is the whole cell's, and is positive where its positive end is on top.", "in_order": [{"state": "the surface before the step", "is": "a minimum", "energy_eV": 0.0, "lengths_Å": {"Cl160–H159": 3.93, "Ge12–H159": 1.53, "Ge12–Cl160": 3.87, "Ge11–Cl160": 2.19}, "stiff_vibrations_per_cm": [2075], "bonded_neighbours_Å": {"Ge11": "Cl160 2.19, Ge23 2.41, Ge27 2.41, Ge12 2.48", "Ge12": "H159 1.53, Ge28 2.41, Ge24 2.41, Ge11 2.48", "H159": "Ge12 1.53", "Cl160": "Ge11 2.19"}, "loewdin_charges_e": {"Ge11": 0.32, "Ge12": 0.1, "H159": -0.01, "Cl160": -0.27, "mean of all atoms": 0.04}, "gap_eV": {"r²SCAN+rVV10": 1.83, "HSE06-D3(BJ)": 2.27}, "band_edges_from_the_vacuum_eV": {"r²SCAN+rVV10": {"highest_filled": -5.22, "lowest_empty": -3.38}, "HSE06-D3(BJ)": {"highest_filled": -5.42, "lowest_empty": -3.16}}, "dipole_e_Å": 0.06}, {"state": "the path's start", "is": "a minimum", "energy_eV": 0.0, "lengths_Å": {"Cl160–H159": 3.95, "Ge12–H159": 1.53, "Ge12–Cl160": 3.88, "Ge11–Cl160": 2.19}}, {"state": "the saddle", "is": "a saddle", "energy_eV": 1.83, "lengths_Å": {"Cl160–H159": 1.42, "Ge12–H159": 2.09, "Ge12–Cl160": 3.35, "Ge11–Cl160": 2.63}, "angles_deg": {"Ge12–H159–Cl160": 144, "Ge11–Cl160–H159": 69}, "imaginary_wavenumber_per_cm": 134, "stiff_vibrations_per_cm": [1331], "bonded_neighbours_Å": {"Ge11": "Ge23 2.40, Ge27 2.40, Ge12 2.51, Cl160 2.63", "Ge12": "Ge24 2.46, Ge28 2.46, Ge11 2.51", "H159": "Cl160 1.42", "Cl160": "H159 1.42, Ge11 2.63"}, "loewdin_charges_e": {"Ge11": 0.26, "Ge12": -0.15, "H159": 0.2, "Cl160": -0.13, "mean of all atoms": 0.04}, "gap_eV": {"r²SCAN+rVV10": 1.63, "HSE06-D3(BJ)": 2.05}, "dipole_e_Å": 0.21}, {"state": "the path's end", "is": "a minimum", "energy_eV": 1.81, "lengths_Å": {"Cl160–H159": 1.32, "Ge12–H159": 2.55, "Ge12–Cl160": 3.65, "Ge11–Cl160": 2.84}, "stiff_vibrations_per_cm": [2434], "bonded_neighbours_Å": {"Ge11": "Ge23 2.40, Ge27 2.40, Ge12 2.51", "Ge12": "Ge24 2.48, Ge28 2.48, Ge11 2.51", "H159": "Cl160 1.32", "Cl160": "H159 1.32"}, "loewdin_charges_e": {"Ge11": 0.24, "Ge12": -0.17, "H159": 0.25, "Cl160": -0.1, "mean of all atoms": 0.04}, "gap_eV": {"r²SCAN+rVV10": 1.46, "HSE06-D3(BJ)": 1.87}, "dipole_e_Å": 0.28}, {"state": "the surface after the step", "is": "a minimum", "bonded_neighbours_Å": {"Ge11": "Ge27 2.40, Ge23 2.40, Ge12 2.50", "Ge12": "Ge11 2.50, Ge24 2.50, Ge28 2.50"}, "loewdin_charges_e": {"Ge11": 0.24, "Ge12": -0.09, "mean of all atoms": 0.04}, "gap_eV": {"r²SCAN+rVV10": 1.1, "HSE06-D3(BJ)": 1.52}, "band_edges_from_the_vacuum_eV": {"r²SCAN+rVV10": {"highest_filled": -5.04, "lowest_empty": -3.94}, "HSE06-D3(BJ)": {"highest_filled": -5.22, "lowest_empty": -3.7}}, "dipole_e_Å": 0.22}, {"state": "the leaving gas", "is": "a molecule of HCl", "lengths_Å": {"Cl160–H159": 1.28}, "stiff_vibrations_per_cm": [2972], "bonded_neighbours_Å": {"H159": "Cl160 1.28", "Cl160": "H159 1.28"}, "loewdin_charges_e": {"H159": 0.28, "Cl160": -0.19, "mean of all atoms": 0.05}, "homo_lumo_gap_eV": {"r²SCAN+rVV10": 7.77, "HSE06-D3(BJ)": 8.29}}]}, "structures": {"about": "Positions in Å of the reacting groups and the atoms that hold them, with the vacuum along +z. The slab is periodic in its plane, so two bonded atoms may be printed a cell apart. The minima and saddles are r²SCAN+rVV10's.", "the path's start": "Ge11 8.39 7.69 15.05; Ge12 10.88 7.69 15.13; Ge23 7.76 5.74 13.79; Ge24 11.45 5.76 13.80; Ge27 7.76 9.64 13.79; Ge28 11.45 9.62 13.80; H159 11.43 7.69 16.56; Cl160 7.51 7.69 17.06", "the saddle": "Ge11 8.63 7.69 14.79; Ge12 11.06 7.69 15.41; Ge23 7.74 5.70 13.78; Ge24 11.46 5.84 13.84; Ge27 7.74 9.67 13.78; Ge28 11.47 9.54 13.84; H159 9.75 7.69 17.04; Cl160 8.38 7.68 17.41", "the path's end": "Ge11 8.69 7.69 14.77; Ge12 11.10 7.69 15.48; Ge23 7.75 5.71 13.78; Ge24 11.46 5.86 13.85; Ge27 7.75 9.66 13.78; Ge28 11.46 9.51 13.85; H159 9.39 7.69 17.38; Cl160 8.09 7.70 17.54"}, "run_times": ["relaxations with the learned potential PET-MAD and D3(BJ) (160 atoms): 33 s on 8 vCPUs (Intel Xeon).", "search for the step's paths with the learned potential PET-MAD and D3(BJ) (160 atoms): 3,521 s on 16 vCPUs (AMD EPYC).", "r²SCAN+rVV10 relaxation in our DFT code, with the learned potential PET-MAD choosing the steps, 4 runs (158 to 160 atoms): 113 to 173 s each on 16 vCPUs (AMD EPYC, Intel Xeon).", "r²SCAN+rVV10 single point in our DFT code, with a search for lower electronic states, 8 runs (158 to 160 atoms): 168 to 1,793 s each on 16 vCPUs (AMD EPYC, Intel Xeon).", "r²SCAN+rVV10 search for saddles and their ends in our DFT code, with the learned potential PET-MAD choosing the steps (160 atoms): 814 s on 16 vCPUs (AMD EPYC).", "r²SCAN+rVV10 relaxation of a molecule in our DFT code, with the learned potential PET-MAD choosing the steps (2 atoms): 13 s on 8 vCPUs (AMD EPYC).", "r²SCAN+rVV10 single point of a molecule in our DFT code, with a search for lower electronic states (2 atoms): 26 s on 8 vCPUs (AMD EPYC).", "rev-vdW-DF2 single point of a molecule in our DFT code, with a search for lower electronic states (2 atoms): 16 s on 8 vCPUs (AMD EPYC).", "RPBE single point of a molecule in our DFT code, with a search for lower electronic states (2 atoms): 9 s on 8 vCPUs (AMD EPYC).", "HSE06-D3(BJ) single point of a molecule in our DFT code, with a search for lower electronic states (2 atoms): 16 s on 8 vCPUs (AMD EPYC).", "rev-vdW-DF2 single point in our DFT code, with a search for lower electronic states (160 atoms): 86 s on 16 vCPUs (AMD EPYC).", "RPBE single point in our DFT code, with a search for lower electronic states (160 atoms): 90 s on 16 vCPUs (AMD EPYC).", "HSE06-D3(BJ) single point in our DFT code, with a search for lower electronic states (160 atoms): 26 s on one H200.", "rev-vdW-DF2 single points on 3 structures in our DFT code, with a search for lower electronic states (160 atoms): 313 s on 16 vCPUs (AMD EPYC).", "RPBE single points on 3 structures in our DFT code, with a search for lower electronic states (160 atoms): 281 s on 16 vCPUs (AMD EPYC).", "HSE06-D3(BJ) single points on 3 structures in our DFT code, with a search for lower electronic states (160 atoms): 66 s on one H200.", "r²SCAN+rVV10 force constants by finite differences in our DFT code, 4 runs (158 to 160 atoms): 786 to 1,518 s each on 16 vCPUs (AMD EPYC, Intel Xeon).", "r²SCAN+rVV10 force constants by finite differences in our DFT code (2 atoms): 32 s on 8 vCPUs (AMD EPYC).", "single points of a molecule or a capped cluster in HSE06-D3(BJ), ωB97M-V, r²SCAN+rVV10, in a triple-zeta basis, in our DFT code, 5 runs (2 to 23 atoms): 5 to 76 s each on 8 vCPUs (Intel Xeon)."]}